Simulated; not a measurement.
{"formula": "La2CoAg", "space_group": "P2_1/m", "property": "relaxed structure and formation energy", "method": {"name": "r²SCAN", "program": "dft", "known_error": "On magnetic metals in our tests, it missed measured formation enthalpies by 0.08 eV per atom and volumes by 2% on average. Its competing phases and elements may have used any of our builds. Put on one zero, their energies agreed within 0.13 meV per atom in nine of ten, but about one magnetic run in fifty ended in another state."}, "notes": ["A learned potential took the relaxation's first steps, and DFT finished it. No distortion of lower symmetry was looked for, except any that an order of spins or orbitals brings, so the crystal may be unstable against one.", "The hull is built from a list of measured and predicted phases of these elements, in the same method. Most of those were relaxed by a learned potential and then loosely by DFT, which in a few left the potential's cell as it was.", "In our tests the cohesive energies of 22 transition metals missed by 0.4 eV per atom on average, and a compound carries its elements' errors in proportion.", "The states at the Fermi level are averaged over about 0.1 eV.", "A label such as La1 counts that element's sites, in the structure's order.", "The formation energy is relative to double hcp La, ferromagnetic fcc Co (lower in r²SCAN than its usual form) and fcc Ag.", "r²SCAN puts the magnetic metals Cr, Fe and Co too low in energy beside many of their compounds, so one that has been made can seem unstable, most of all where that element is among its competing phases. In our tests, the formation energies of CoSb, Co₂P, Zr₂Co, HfCo₂, FeGe, FeSi and Cr₃Si lay about 0.1 to 0.2 eV per atom above measured ones, but those of Pt's alloys with Cr or Fe (CrPt₃, FePt, FePt₃ and Fe₃Pt) lay about as far below.", "r²SCAN can give a metal moments that are too large, or that the real one lacks, and can choose the wrong order."], "caution": "Some of these results are doubtful; see the notes after them.", "values": {"formation_energy_eV_per_atom": -0.101, "energy_above_hull_meV_per_atom": 68, "cohesive_energy_eV_per_atom": 3.97, "band_gap_eV": 0.0, "states_at_fermi_level_per_eV_per_atom": 0.59, "unenhanced_sommerfeld_coefficient_mJ_per_K2_per_mol_of_atoms": 1.39, "density_g_per_cm3": 7.13, "volume_Å3_per_atom": 25.9, "magnetic_order": "antiferromagnetic", "kind_of_order_is_decided_in_this_method": true, "net_moment_μB_per_formula_unit": 0.0, "dimensions_of_bonding": 3, "is_polar": false, "nearest_neighbours_Å": {"Ag–Ag": 2.87, "La–Co": 2.9}, "neighbours": {"La1": "3 Co (1 at 2.90 and 2 at 2.91 Å), 4 Ag (1 at 3.28, 2 at 3.31 and 1 at 3.32 Å) and 5 La (1 at 3.54, 2 at 3.73 and 2 at 3.94 Å)", "La2": "4 Co (2 at 2.97, 1 at 3.04 and 1 at 3.12 Å), 3 Ag (1 at 3.29 and 2 at 3.30 Å) and 7 La at 3.54 to 3.94 Å", "Co": "7 La at 2.90 to 3.12 Å and 2 Co at 3.00 Å", "Ag": "2 Ag at 2.87 Å (106° apart) and 7 La at 3.28 to 3.32 Å"}, "lowest_mixture_of_other_formulas": [{"formula": "LaCo", "space_group": "P6_3/mmc", "share_of_atoms": 0.5, "formation_energy_eV_per_atom": -0.07, "structure_is_from": "our own calculations"}, {"formula": "LaAg", "space_group": "Pnma", "share_of_atoms": 0.5, "formation_energy_eV_per_atom": -0.268, "structure_is_by_analogy": true}], "energy_above_that_mixture_meV_per_atom": 68}, "structure": {"cell": {"a": 5.885, "b": 4.582, "c": 8.315, "beta": 112.46}, "sites": [["La", "2e", 0.02, 0.25, 0.2706], ["La", "2e", 0.5649, 0.25, 0.8435], ["Co", "2e", 0.1357, 0.25, 0.9618], ["Ag", "2e", 0.6217, 0.25, 0.4654]], "relaxed_in": "r²SCAN", "before_relaxation": {"source": "a calculated one from the Alexandria database", "space_group": "P2_1/m", "cell": {"a": 5.957, "b": 4.486, "c": 8.238, "beta": 111.06}, "sites": [["La", "2e", 0.0242, 0.25, 0.2589], ["La", "2e", 0.5482, 0.25, 0.8398], ["Co", "2e", 0.1493, 0.25, 0.9701], ["Ag", "2e", 0.6313, 0.25, 0.4648]]}}, "notes_on_the_results": {"notes": ["Learned potentials relaxed some other structures of this formula and put them higher, and DFT didn't calculate them, so one may still be lower. The nearest is in space group Fm-3m, and is estimated to lie about 50 meV per atom higher.", "The relaxed crystal is itself among the listed phases, one from Alexandria."]}, "run_times": {"relaxation_and_ground_state": ["The learned potential PET-OMat, first guess at the structure, which DFT may not use (8 atoms): 9 s on 4 vCPUs (Intel Xeon).", "r²SCAN single point, 12 runs (8 atoms): from 17 s (160 k-points, light settings) to 59 s (160 k-points, spin-polarised, light settings) on 4 vCPUs (AMD EPYC), summing to 6.0 min.", "r²SCAN single point, 19 runs: from 12 s (8 atoms, 200 k-points, spin-polarised, light settings) to 63 s (16 atoms, 240 k-points, spin-polarised) on 16 vCPUs (AMD EPYC), summing to 8.6 min.", "r²SCAN relaxation, 6 runs: from 16 s (8 atoms, 210 k-points, 7 steps) to 2.9 min (8 atoms, 200 k-points, spin-polarised, 17 steps) on 16 vCPUs (AMD EPYC), summing to 9.7 min.", "r²SCAN single point with band energies (16 atoms, 240 k-points, bands at 180 k-points, spin-polarised): 99 s on 16 vCPUs (AMD EPYC).", "Together these used 5.7 vCPU-hours."]}}